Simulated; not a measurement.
{"formula": "RuSiON5H12F7", "space_group": "Pc", "property": "refractive index and optical absorption", "method": {"name": "r²SCAN+rVV10 by independent particles, moved to HSE06's gap, without excitons, local fields, phonons or spin–orbit coupling", "program": "dft", "known_error": "In our tests on three crystals of molecules or rare-gas atoms the refractive index was 6 to 9% too high, partly because their relaxed cells are denser than the measured ones."}, "notes": ["If this gap lies between the filled and the empty d levels of Ru, excitations within that shell can absorb light far below it.", "The onsets rest on HSE06's gap, which is too narrow in such crystals, and leave out excitons, which lower a real edge and so take back much of that error, or reverse it. In our two tests, that gap lay 0.3 and 0.4 eV above the measured edge of absorption.", "The remaining notes are on the crystal's structure and ground state.", "In a crystal of molecules, the gap in r²SCAN+rVV10 was typically 35 to 45% narrower than by G₀W₀ in our tests."], "values": {"refractive_index_at_long_wavelengths": 1.65, "electronic_permittivity": 2.72, "refractive_index_at_589_nm": 1.68, "refractive_index_at_589_nm_by_polarisation": {"at 41° from a": 1.54, "along b": 1.55, "at 20° from c": 1.92}, "birefringence_at_long_wavelengths": 0.335, "birefringence_at_589_nm": 0.382, "abbe_number": 29, "onset_of_direct_absorption_at_1_per_μm_eV": 5.57, "onset_above_band_gap_eV": 0.92, "onset_of_direct_absorption_at_10_per_μm_eV": 5.6, "direct_absorption_at_589_nm_per_μm": 0, "efficiency_of_an_ideal_solar_cell_0.5_μm_thick_by_direct_absorption_percent": 0.0}, "structure": {"cell": {"a": 6.684, "b": 7.373, "c": 10.264, "beta": 111.35}, "sites": [["Ru", "2a", 0.0013, 0.1696, -0.0022], ["Si", "2a", 0.4761, 0.3389, 0.4868], ["O", "2a", 0.156, 0.2309, 0.7758], ["N", "2a", 0.022, 0.4371, 0.071], ["N", "2a", 0.0866, 0.2119, 0.8619], ["N", "2a", 0.3212, 0.1294, 0.1361], ["N", "2a", 0.6716, 0.2034, 0.8859], ["N", "2a", 0.9586, 0.1087, 0.4516], ["H", "2a", 0.0358, 0.4295, 0.1732], ["H", "2a", 0.0986, 0.1789, 0.4964], ["H", "2a", 0.1536, 0.5061, 0.0699], ["H", "2a", 0.3227, 0.1123, 0.2352], ["H", "2a", 0.3883, 0.0185, 0.1088], ["H", "2a", 0.4155, 0.2393, 0.1384], ["H", "2a", 0.5927, 0.087, 0.8918], ["H", "2a", 0.6102, 0.3038, 0.9291], ["H", "2a", 0.6364, 0.2362, 0.7834], ["H", "2a", 0.8517, 0.1579, 0.493], ["H", "2a", 0.8893, 0.5123, 0.0178], ["H", "2a", 0.9049, 0.1359, 0.3469], ["F", "2a", 0.2314, 0.3829, 0.3663], ["F", "2a", 0.3581, 0.2868, 0.6037], ["F", "2a", 0.4467, 0.1141, 0.4357], ["F", "2a", 0.5006, 0.4419, 0.0403], ["F", "2a", 0.5978, 0.385, 0.3736], ["F", "2a", 0.7169, 0.2874, 0.6112], ["F", "2a", 0.9157, 0.1123, 0.1542]], "relaxed_in": "r²SCAN+rVV10", "starting_structure": "a measured one from the Crystallography Open Database"}, "ground_state": {"method": "r²SCAN+rVV10", "program": "dft", "energy_above_hull_meV_per_atom": 44, "magnetic_order": "none"}, "notes_on_the_results": {"notes": ["Every transition is moved up by 1.43 eV, which makes the least direct gap 4.66 eV, as in HSE06. That is also its band gap, to within 0.02 eV.", "The transition across r²SCAN+rVV10's least direct gap, at Γ, is forbidden or nearly so: its Kane energy 2|p|²/m is under 0.01 eV. The first transition at that point whose mean Kane energy is 1 eV or more lies 1.04 eV higher.", "Direct absorption that is under 1 per μm, but can still matter in a thick piece, begins at the least direct gap of 4.66 eV.", "Some polarisation reaches 1 per μm at 4.70 eV, and each has done so by 6.10 eV. But they don't all reach it at once until 6.62 eV.", "Up to 12 eV, the mean ε₂, smoothed by 0.1 eV, has 6 peaks, of which the lowest in energy and the most prominent are 14 at 5.7 eV, 4.4 at 8.3 eV, 1.8 at 9.5 eV and 1.9 at 10.0 eV."]}, "run_times": {"this_property": ["HSE06 single point with band energies (54 atoms, 12 k-points, bands at 7 k-points): 24 s on 16 vCPUs (AMD EPYC).", "r²SCAN+rVV10 single point with independent-particle optics (54 atoms, 36 k-points, 243 bands, k·p interpolation between the k-points): 77 s on 16 vCPUs (Intel Xeon).", "r²SCAN+rVV10 single point with independent-particle optics (54 atoms, 36 k-points, 1 k-point for the optics, 83 empty bands): 57 s on 16 vCPUs (Intel Xeon).", "Together these used 42 vCPU-minutes."]}}